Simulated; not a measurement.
{"formula": "Ba4NdMn3O12", "space_group": "R-3m", "property": "orbital make-up of the electronic states", "method": {"name": "r²SCAN+U (U = 1.7 eV on Mn), with Löwdin's projections of the states", "program": "our DFT code", "known_error": "In our tests on eleven compounds of Cr to Ni, VASP's U, which acts on other orbitals than our DFT code's, gave the d states 1 to 9 points more of the valence edge, in one made the lowest empty state another band's, and moved the d states' centre up by up to 0.4 eV and the anion's p down by up to 0.6 in the five where those were compared, while another choice of orbitals often changes a share by 10 to 60% of itself."}, "notes": ["Our DFT code projects the states on free atoms' orbitals, made orthogonal by Löwdin's method, and our own script averages over energy, so counts and shares are approximate.", "A shell's centre is the mean energy of the middle 80% of its filled states, over all its element's atoms, and its marks are the means around their 10% and 90% points. Its count includes its share of the bonds, so a formally empty shell has one too.", "What a shell has below the lowest energy that is counted, as in the 2s bands of N, O and F, is left out, so its count can be short.", "Energies are from the Fermi level, and states are counted down to −12 eV, or −17 for Ba 5p. A shell may have gaps between its marks, so its centre is a mean and needn't be a level. Weight in a distant band can pull a mark far out, and the centre too.", "The U lowers the filled states of the shell that it acts on and raises the empty ones, so these figures depend on its size.", "Densities of states are of both spins, and are converged to about 5%, except beside narrow peaks and in dips. Those at the Fermi level are averaged over about 0.1 eV, so beside a steep edge they take in its tail.", "The rest of the states lies in shells that aren't named, such as most elements' outer s, or in no orbital, as between the atoms. Most metals' empty p shells aren't projected on, so their neighbours' counts and shares take in part of that weight.", "The empty d shell of Ba is projected on for the shares, and not for the counts.", "The d shells of Ba and Nd are wide enough to take in part of the neighbours' states, so their weight in the filled states and at the Fermi level can be too high.", "These states are calculated without spin–orbit coupling, which would split Ba 5p.", "The remaining notes are on the crystal's structure and ground state.", "Nd is calculated as trivalent, with its 4f electrons held in the core, so their moment and levels are left out. Its PAW file is pslibrary's, regenerated with an added f projector that was set by agreement with VASP.", "r²SCAN+U can choose the wrong magnetic order, or give one to a crystal that really has none."], "caution": "The crystal's structure or ground state is in some doubt; see the notes after the results.", "values": {"filled_shells": {"Ba 5p": {"electrons_per_atom": 5.9, "centre_eV": -10.78, "lower_mark_eV": -11.0, "upper_mark_eV": -10.0}, "Nd 5d": {"electrons_per_atom": 1.4, "centre_eV": -2.63, "lower_mark_eV": -5.6, "upper_mark_eV": -0.9}, "Mn 3d": {"electrons_per_atom": 4.8, "centre_eV": -3.48, "lower_mark_eV": -5.1, "upper_mark_eV": -0.7}, "O 2p": {"electrons_per_atom": 5.1, "centre_eV": -1.96, "lower_mark_eV": -4.1, "upper_mark_eV": -0.4}}, "states_at_the_fermi_level_per_eV_per_atom": 0.59, "mean_states_per_eV_per_atom_in_ranges_from_the_fermi_level": {"−1.5 to 0 eV": 1.01, "−0.3 to 0 eV": 0.94, "0 to 0.3 eV": 0.17, "0 to 1.5 eV": 0.033}, "shares_at_the_fermi_level_percent": {"O 2p": 76, "Mn 3d": 18, "Ba 5d": 2, "Nd 5d": 1, "the rest": 3}, "states_at_the_fermi_level_per_eV_per_atom_of_its_element": {"Ba 5d": 0.062, "Nd 5d": 0.074, "Mn 3d": 0.72, "O 2p": 0.75}}, "structure": {"cell": {"a": 5.832, "c": 29.339}, "sites": [["Ba", "6c", 0, 0, 0.1309], ["Ba", "6c", 0, 0, 0.2769], ["Nd", "3a", 0, 0, 0], ["Mn", "3b", 0, 0, 0.5], ["Mn", "6c", 0, 0, 0.4127], ["O", "18h", 0.1458, 0.8542, 0.4592], ["O", "18h", 0.1545, 0.8455, 0.6184]], "relaxed_in": "r²SCAN+U (U = 1.7 eV on Mn)", "starting_structure": "a calculated one from the Materials Project"}, "ground_state": {"method": "r²SCAN+U", "program": "our DFT code", "energy_above_hull_meV_per_atom": 39, "magnetic_order_without_4f_moments": "ferromagnetic", "kind_of_order_is_decided_in_this_method": false}, "notes_on_the_results": {"notes": ["Within 1.5 eV of the Fermi level the density of states, per eV and atom and averaged over about 0.1 eV, is highest (1.48) at −0.55 eV. It stays above half of that from −1.18 to −0.03 eV. Within 1.5 eV of the Fermi level it is lowest (0.000) at the upper end of that range.", "The remaining notes are on the crystal's structure and ground state.", "The magnetic order is undecided, since the lowest states are too close to rank with confidence.", "The electrons with a U may settle in several states, and this is the lowest that a search found in this cell.", "The ground state's Fermi level lies about 0.1 eV below a gap of about 2.7 eV, with 1 hole between them for every 20 atoms. A functional without exact exchange, or a high symmetry, can spread out a carrier that the real crystal traps.", "The crystal comes out as a metal with its U, which suits insulators: a U favours moments, and an order of charges or orbitals that would open a gap can be missed."]}, "run_times": {"this_property": ["Our DFT code, r²SCAN+U single point with density of states, 2 runs (20 atoms, 7×7×7 k-mesh, 13×13×13 k-mesh for the density of states, spin-polarised): 1.8 to 2.1 min each on 16 vCPUs (AMD EPYC).", "Of these, the runs added for the analysis of the shells (methods run: r²SCAN+U) used 33 vCPU-minutes.", "Of these, the runs added for the analysis of the Fermi level (methods run: r²SCAN+U) used 29 vCPU-minutes.", "A calculation may also rest on runs that weren't added for it."]}}